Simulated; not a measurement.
{"material": "NiSi₂ on O-terminated diamond(001)", "family": "contacts to diamond", "design": {"semiconductor": "diamond", "face": "(001)", "contact": "NiSi2", "termination": "O"}, "name": "NiSi₂ on O-terminated diamond(001)", "semiconductor": "diamond", "semiconductor_face": "(001)", "contact": "NiSi2", "contact_structure": "fluorite type", "contact_space_group": "Fm-3m", "spin": "none, so any magnetic order is left out", "terminating_element": "O", "segregated_element": null, "method": "Periodic cells of alternating semiconductor and contact, each with two interfaces and its own orientation of the contact, which takes the strain. The learned potential PET-MAD chose each cell's endings and arrangement. Our DFT code then relaxed all but the semiconductor's middle in r²SCAN (PAW, 480 eV). A barrier joins r²SCAN's Fermi level to the bulk's HSE06 band edges through the electrostatic potential in that middle, with spin–orbit coupling in the valence edge. It and the interface energy are means of the cell's two interfaces. The interface energy is against the bulk semiconductor and the strained contact, whose strain energy is the learned potential's, at the chemical potentials given, which are in the middle of any range that is left free, and against the pure element for any added atoms. That with no reservoir has each cell at the potentials that favour it least, of those that the two crystals allow. A relaxation has settled once its forces are under 0.12 eV/Å and the next step promises under 0.03 eV, or once they are under 0.35 eV/Å and two steps have gained under 0.03 eV.", "check_against_measurements": {"summary": "This method failed its comparison with measurements on such contacts. Against published hole barriers of 38 contacts on bare or terminated diamond, it was 0.62 eV off (root mean square), and 0.31 eV too high on average. The difference between two contacts or terminations was 0.66 eV off, which ties with the 0.67 eV of predicting none. Compounds and interface energies are unchecked. That comparison came before terminated faces were made to keep their order, and a rerun of most of those cases was no better. The calculated gap is 5.30 eV, against a measured 5.47 (as quoted by Baumann and Nemanich, Journal of Applied Physics 83, 2072, 1998). So these values are this method's, and aren't known to be a real contact's.", "properties": {}}, "notes": ["the interface energy includes the added atoms' binding, against their own gas or crystal, so it can be negative", "every interface is clean and at 0 K; the search lets the outer 3 to 4 Å of each crystal mix, which for a reactive metal can take up most or all of the contact, as that may be only 11 Å thick", "the search is short and can miss the lowest arrangement, and the barriers have no image lowering or band bending", "the k-mesh is shifted to leave out the zone's centre, so states at a band's very edge aren't sampled; a negative barrier means that the Fermi level lies in the band, and its size is rough", "VASP supplied the band edges' small steps from the k-mesh to the true extrema, and the spin–orbit shift", "each face has one terminating atom for each of its outer atoms, and the search favoured arrangements that keep that layer on it under the contact"], "caution": "Some of these results are doubtful; see the notes after them.", "electron_barrier_eV": 3.09, "hole_barrier_eV": 2.21, "hse06_band_gap_eV": 5.3, "interface_energy_J_per_m2": -1.83, "interface_energy_with_no_reservoir_J_per_m2": -1.73, "values_are": "means over the cells", "cells_without_a_result": 0, "barrier_standard_error_eV": 0.51, "barrier_standard_error_is": "from these cells' scatter", "chemical_potentials_against_the_elements_eV": {"C": 0.0, "Ni": -0.53, "Si": -0.26}, "cells": [{"contact_face": "(110)", "contact_strains_percent": [-0.8, -6.5], "area_angstrom2": 38.0, "formula": "C120Ni13O12Si26", "electron_barrier_eV": 2.91, "hole_barrier_eV": 2.39, "interface_energy_J_per_m2": -1.83, "k_mesh": [6, 4, 1], "largest_force_eV_per_angstrom": 0.215, "relaxation_settled": true, "thickest_mixed_layer_angstrom": 0.0, "contact_atoms": 39, "contact_atoms_over_3.6_angstrom_from_the_semiconductors": 35, "structure_from_the_learned_potential": {"lattice_angstrom": [[5.035, 0.0, 0.0], [0.0, 7.553, 0.0], [-1.841, 3.663, 34.69]], "species": ["Ni", "Ni", "Si", "Si", "Ni", "Si", "Si", "Si", "Si", "O", "O", "O", "O", "O", "O", "C", "C", "C", "C", "C", "C", "C", "C", "C", "C", "C", "C", "C", "C", "C", "C", "C", "C", "C", "C", "C", "C", "C", "C", "C", "C", "C", "C", "C", "C", "C", "C", "C", "C", "C", "C", "C", "C", "C", "C", "C", "C", "C", "C", "C", "C", "C", "C", "C", "C", "C", "C", "C", "C", "C", "C", "C", "C", "C", "C", "C", "C", "C", "C", "C", "C", "C", "C", "C", "C", "C", "C", "C", "C", "C", "C", "C", "C", "C", "C", "C", "C", "C", "C", "C", "C", "C", "C", "C", "C", "C", "C", "C", "C", "C", "C", "C", "C", "C", "C", "C", "C", "C", "C", "C", "C", "C", "C", "C", "C", "C", "C", "C", "C", "C", "C", "C", "C", "C", "C", "O", "O", "O", "O", "O", "O", "Si", "Si", "Ni", "Ni", "Si", "Si", "Si", "Si", "Si", "Si", "Ni", "Ni", "Si", "Si", "Si", "Si", "Ni", "Ni", "Si", "Si", "Si", "Si", "Ni", "Ni", "Si", "Si", "Si", "Si", "Ni", "Ni"], "cartesian_positions_angstrom": [[0.55, 2.608, -13.441], [3.137, 6.401, -13.289], [1.882, 4.569, -13.21], [1.873, 0.671, -13.172], [3.09, 2.626, -12.956], [4.515, 4.581, -12.939], [4.494, 0.67, -12.848], [4.849, 6.37, -11.322], [2.646, 2.882, -10.803], [1.116, 6.338, -10.257], [3.864, 3.734, -10.149], [1.317, 3.603, -10.15], [3.7, 6.358, -10.136], [2.782, 1.4, -9.805], [0.079, 1.269, -9.638], [0.799, 6.301, -8.902], [3.793, 1.295, -8.867], [0.862, 3.732, -8.843], [4.18, 6.31, -8.844], [4.243, 3.761, -8.833], [1.056, 1.258, -8.745], [1.193, 5.029, -8.064], [3.868, 5.037, -8.032], [1.224, 7.539, -8.037], [3.803, 0.007, -8.017], [3.835, 2.526, -7.982], [1.229, 2.514, -7.978], [2.523, 5.03, -7.215], [2.51, 7.528, -7.162], [2.524, 2.543, -7.14], [5.019, 0.028, -7.068], [0.012, 5.035, -7.069], [5.03, 2.498, -7.036], [2.516, 6.28, -6.271], [2.518, 3.789, -6.257], [2.517, 1.257, -6.254], [0.007, 6.294, -6.207], [0.01, 3.784, -6.19], [5.032, 1.256, -6.18], [1.268, 6.295, -5.344], [3.769, 6.295, -5.348], [3.771, 3.783, -5.337], [1.27, 3.781, -5.334], [3.763, 1.255, -5.332], [1.268, 1.254, -5.333], [3.767, 2.517, -4.45], [1.266, 5.038, -4.449], [3.767, 7.554, -4.45], [1.269, 7.549, -4.446], [3.77, 5.04, -4.45], [1.268, 2.518, -4.447], [2.518, 0.0, -3.561], [2.518, 2.518, -3.561], [2.518, 5.036, -3.561], [0.0, 0.0, -3.561], [0.0, 2.518, -3.561], [0.0, 5.036, -3.561], [2.518, 1.259, -2.67], [2.518, 3.777, -2.67], [2.518, 6.294, -2.67], [0.0, 1.259, -2.67], [0.0, 3.777, -2.67], [5.036, 6.294, -2.67], [3.777, 6.294, -1.78], [3.777, 1.259, -1.78], [3.777, 3.777, -1.78], [1.259, 6.294, -1.78], [1.259, 1.259, -1.78], [1.259, 3.777, -1.78], [3.777, 7.553, -0.89], [3.777, 2.518, -0.89], [3.777, 5.036, -0.89], [1.259, 7.553, -0.89], [1.259, 2.518, -0.89], [1.259, 5.036, -0.89], [0.0, 5.036, 0.0], [0.0, 0.0, 0.0], [0.0, 2.518, 0.0], [2.518, 5.036, 0.0], [2.518, 0.0, 0.0], [2.518, 2.518, 0.0], [0.0, 6.294, 0.89], [0.0, 1.259, 0.89], [0.0, 3.777, 0.89], [2.518, 6.294, 0.89], [2.518, 1.259, 0.89], [2.518, 3.777, 0.89], [1.259, 3.777, 1.78], [1.259, 6.294, 1.78], [1.259, 1.259, 1.78], [3.777, 3.777, 1.78], [3.777, 6.294, 1.78], [3.777, 1.259, 1.78], [1.259, 5.036, 2.67], [1.259, 7.553, 2.67], [1.259, 2.518, 2.67], [3.777, 5.036, 2.67], [3.777, 7.553, 2.67], [3.777, 2.518, 2.67], [2.518, 2.518, 3.561], [2.518, 5.036, 3.561], [2.518, 0.0, 3.561], [5.036, 2.518, 3.561], [5.036, 5.036, 3.561], [5.036, 0.0, 3.561], [5.032, 6.294, 4.451], [5.029, 3.774, 4.45], [2.518, 6.294, 4.448], [5.033, 1.261, 4.45], [2.519, 3.776, 4.449], [2.519, 1.26, 4.45], [1.259, 6.295, 5.324], [1.255, 3.768, 5.322], [1.258, 1.267, 5.321], [3.773, 6.296, 5.352], [3.777, 1.252, 5.354], [3.774, 3.783, 5.356], [1.259, 0.029, 6.186], [1.255, 5.008, 6.185], [1.259, 2.517, 6.226], [3.777, 2.516, 6.242], [3.78, 7.526, 6.267], [3.774, 5.065, 6.265], [0.046, 7.541, 7.118], [2.471, 5.048, 7.114], [2.476, 7.542, 7.118], [0.04, 5.046, 7.118], [5.039, 2.519, 7.131], [2.514, 2.517, 7.132], [2.095, 6.294, 7.976], [0.422, 6.293, 7.976], [2.507, 3.8, 7.975], [0.01, 3.798, 7.978], [2.509, 1.238, 7.978], [0.011, 1.238, 7.975], [3.777, 3.835, 8.792], [3.782, 1.198, 8.792], [1.261, 3.822, 8.81], [1.262, 1.212, 8.81], [2.538, 6.299, 9.246], [5.019, 6.297, 9.25], [2.48, 6.298, 10.893], [0.054, 6.299, 10.895], [3.787, 4.431, 11.644], [3.785, 0.612, 11.642], [2.455, 2.521, 11.676], [0.082, 2.52, 11.677], [5.036, 0.601, 13.504], [5.036, 4.421, 13.509], [2.545, 4.416, 13.517], [2.543, 0.605, 13.514], [1.276, 6.286, 13.69], [1.267, 2.51, 13.756], [0.027, 2.507, 15.598], [0.018, 6.283, 15.525], [2.535, 6.283, 15.523], [2.532, 2.507, 15.584], [3.795, 0.625, 15.566], [3.794, 4.386, 15.572], [2.564, 4.396, 17.537], [2.562, 0.61, 17.529], [5.047, 0.619, 17.505], [5.046, 4.388, 17.514], [1.296, 2.502, 17.573], [1.27, 6.279, 17.457], [0.161, 6.276, 19.505], [0.05, 2.506, 19.512], [2.551, 2.499, 19.551], [2.474, 6.276, 19.407], [3.82, 4.406, 19.482], [3.821, 0.592, 19.466]]}, "structure_relaxed_in_r2scan": {"lattice_angstrom": [[5.035, 0.0, 0.0], [0.0, 7.553, 0.0], [-1.798, 3.635, 34.631]], "species": ["Ni", "Ni", "Si", "Si", "Ni", "Si", "Si", "Si", "Si", "O", "O", "O", "O", "O", "O", "C", "C", "C", "C", "C", "C", "C", "C", "C", "C", "C", "C", "C", "C", "C", "C", "C", "C", "C", "C", "C", "C", "C", "C", "C", "C", "C", "C", "C", "C", "C", "C", "C", "C", "C", "C", "C", "C", "C", "C", "C", "C", "C", "C", "C", "C", "C", "C", "C", "C", "C", "C", "C", "C", "C", "C", "C", "C", "C", "C", "C", "C", "C", "C", "C", "C", "C", "C", "C", "C", "C", "C", "C", "C", "C", "C", "C", "C", "C", "C", "C", "C", "C", "C", "C", "C", "C", "C", "C", "C", "C", "C", "C", "C", "C", "C", "C", "C", "C", "C", "C", "C", "C", "C", "C", "C", "C", "C", "C", "C", "C", "C", "C", "C", "C", "C", "C", "C", "C", "C", "O", "O", "O", "O", "O", "O", "Si", "Si", "Ni", "Ni", "Si", "Si", "Si", "Si", "Si", "Si", "Ni", "Ni", "Si", "Si", "Si", "Si", "Ni", "Ni", "Si", "Si", "Si", "Si", "Ni", "Ni", "Si", "Si", "Si", "Si", "Ni", "Ni"], "cartesian_positions_angstrom": [[0.508, 2.647, -13.254], [3.097, 6.441, -13.161], [1.791, 4.645, -13.094], [1.787, 0.676, -13.058], [3.023, 2.67, -12.939], [4.4, 4.608, -12.949], [4.385, 0.722, -12.851], [4.888, 6.406, -11.359], [2.657, 2.866, -10.797], [1.131, 6.345, -10.237], [3.873, 3.748, -10.15], [1.324, 3.605, -10.144], [3.743, 6.358, -10.141], [2.846, 1.39, -9.856], [0.061, 1.258, -9.652], [0.798, 6.303, -8.895], [3.834, 1.293, -8.899], [0.865, 3.734, -8.848], [4.193, 6.312, -8.849], [4.248, 3.769, -8.843], [1.06, 1.252, -8.754], [1.198, 5.03, -8.065], [3.869, 5.037, -8.036], [1.212, 7.541, -8.024], [3.808, 0.01, -8.025], [3.843, 2.528, -7.998], [1.218, 2.508, -7.983], [2.525, 5.035, -7.222], [2.514, 7.532, -7.175], [2.527, 2.534, -7.158], [5.021, 0.024, -7.065], [0.014, 5.038, -7.064], [5.035, 2.498, -7.039], [2.521, 6.284, -6.277], [2.522, 3.787, -6.27], [2.517, 1.256, -6.26], [0.004, 6.298, -6.205], [0.01, 3.779, -6.195], [5.034, 1.256, -6.185], [1.27, 6.297, -5.346], [3.771, 6.292, -5.348], [3.774, 3.781, -5.346], [1.274, 3.782, -5.339], [3.766, 1.256, -5.336], [1.267, 1.259, -5.335], [3.767, 2.52, -4.451], [1.267, 5.039, -4.452], [3.767, 7.552, -4.45], [1.269, 7.554, -4.451], [3.768, 5.035, -4.453], [1.269, 2.52, -4.449], [2.518, 0.0, -3.561], [2.518, 2.518, -3.561], [2.518, 5.036, -3.561], [0.0, 0.0, -3.561], [0.0, 2.518, -3.561], [0.0, 5.036, -3.561], [2.518, 1.259, -2.67], [2.518, 3.777, -2.67], [2.518, 6.294, -2.67], [0.0, 1.259, -2.67], [0.0, 3.777, -2.67], [5.036, 6.294, -2.67], [3.777, 6.294, -1.78], [3.777, 1.259, -1.78], [3.777, 3.777, -1.78], [1.259, 6.294, -1.78], [1.259, 1.259, -1.78], [1.259, 3.777, -1.78], [3.777, 7.553, -0.89], [3.777, 2.518, -0.89], [3.777, 5.036, -0.89], [1.259, 7.553, -0.89], [1.259, 2.518, -0.89], [1.259, 5.036, -0.89], [0.0, 5.036, 0.0], [0.0, 0.0, 0.0], [0.0, 2.518, 0.0], [2.518, 5.036, 0.0], [2.518, 0.0, 0.0], [2.518, 2.518, 0.0], [0.0, 6.294, 0.89], [0.0, 1.259, 0.89], [0.0, 3.777, 0.89], [2.518, 6.294, 0.89], [2.518, 1.259, 0.89], [2.518, 3.777, 0.89], [1.259, 3.777, 1.78], [1.259, 6.294, 1.78], [1.259, 1.259, 1.78], [3.777, 3.777, 1.78], [3.777, 6.294, 1.78], [3.777, 1.259, 1.78], [1.259, 5.036, 2.67], [1.259, 7.553, 2.67], [1.259, 2.518, 2.67], [3.777, 5.036, 2.67], [3.777, 7.553, 2.67], [3.777, 2.518, 2.67], [2.518, 2.518, 3.561], [2.518, 5.036, 3.561], [2.518, 0.0, 3.561], [5.036, 2.518, 3.561], [5.036, 5.036, 3.561], [5.036, 0.0, 3.561], [5.035, 6.294, 4.451], [5.034, 3.775, 4.451], [2.517, 6.295, 4.451], [5.032, 1.26, 4.451], [2.521, 3.775, 4.451], [2.52, 1.26, 4.451], [1.258, 6.294, 5.329], [1.26, 3.771, 5.327], [1.259, 1.265, 5.326], [3.776, 6.294, 5.352], [3.776, 1.251, 5.357], [3.778, 3.786, 5.357], [1.257, 0.026, 6.197], [1.26, 5.009, 6.198], [1.259, 2.518, 6.23], [3.777, 2.518, 6.24], [3.775, 7.523, 6.268], [3.776, 5.066, 6.27], [0.036, 7.544, 7.128], [2.48, 5.044, 7.13], [2.478, 7.543, 7.127], [0.039, 5.048, 7.127], [5.037, 2.519, 7.135], [2.517, 2.518, 7.134], [2.093, 6.294, 7.996], [0.424, 6.295, 7.996], [2.506, 3.792, 7.987], [0.01, 3.797, 7.984], [2.505, 1.242, 7.984], [0.01, 1.243, 7.986], [3.777, 3.834, 8.792], [3.775, 1.204, 8.791], [1.257, 3.813, 8.815], [1.258, 1.223, 8.816], [2.539, 6.294, 9.254], [5.014, 6.296, 9.253], [2.475, 6.292, 10.934], [0.044, 6.296, 10.932], [3.778, 4.426, 11.675], [3.778, 0.61, 11.672], [2.454, 2.519, 11.772], [0.068, 2.518, 11.761], [5.021, 0.595, 13.551], [5.021, 4.438, 13.554], [2.53, 4.44, 13.55], [2.529, 0.595, 13.545], [1.256, 6.294, 13.784], [1.256, 2.517, 13.802], [0.011, 2.517, 15.643], [-0.004, 6.293, 15.6], [2.514, 6.292, 15.603], [2.503, 2.517, 15.646], [3.772, 0.637, 15.623], [3.773, 4.396, 15.632], [2.532, 4.405, 17.584], [2.532, 0.628, 17.573], [5.019, 0.631, 17.558], [5.018, 4.401, 17.57], [1.262, 2.516, 17.642], [1.247, 6.293, 17.568], [0.093, 6.289, 19.551], [0.025, 2.523, 19.578], [2.516, 2.515, 19.591], [2.459, 6.29, 19.498], [3.78, 4.404, 19.541], [3.787, 0.628, 19.518]]}}, {"contact_face": "(100)", "contact_strains_percent": [-0.8, -0.8], "area_angstrom2": 57.1, "formula": "C153Ni24O18Si40", "electron_barrier_eV": 2.32, "hole_barrier_eV": 2.98, "interface_energy_J_per_m2": -1.0, "rough_electron_barriers_at_the_semiconductors_upper_and_lower_faces_from_the_field_in_its_middle_eV": [2.81, 1.82], "k_mesh": [4, 4, 1], "largest_force_eV_per_angstrom": 0.445, "relaxation_settled": false, "thickest_mixed_layer_angstrom": 0.0, "contact_atoms": 64, "contact_atoms_over_3.6_angstrom_from_the_semiconductors": 55, "structure_from_the_learned_potential": {"lattice_angstrom": [[7.553, 0.0, 0.0], [0.0, 7.553, 0.0], [-1.754, -1.334, 33.176]], "species": ["Ni", "Ni", "Ni", "Ni", "Si", "Si", "Si", "Si", "Si", "Si", "Si", "Ni", "Ni", "Ni", "Ni", "Si", "O", "O", "O", "O", "O", "O", "O", "O", "O", "C", "C", "C", "C", "C", "C", "C", "C", "C", "C", "C", "C", "C", "C", "C", "C", "C", "C", "C", "C", "C", "C", "C", "C", "C", "C", "C", "C", "C", "C", "C", "C", "C", "C", "C", "C", "C", "C", "C", "C", "C", "C", "C", "C", "C", "C", "C", "C", "C", "C", "C", "C", "C", "C", "C", "C", "C", "C", "C", "C", "C", "C", "C", "C", "C", "C", "C", "C", "C", "C", "C", "C", "C", "C", "C", "C", "C", "C", "C", "C", "C", "C", "C", "C", "C", "C", "C", "C", "C", "C", "C", "C", "C", "C", "C", "C", "C", "C", "C", "C", "C", "C", "C", "C", "C", "C", "C", "C", "C", "C", "C", "C", "C", "C", "C", "C", "C", "C", "C", "C", "C", "C", "C", "C", "C", "C", "C", "C", "C", "C", "C", "C", "C", "C", "C", "C", "C", "C", "C", "C", "C", "C", "C", "C", "C", "C", "C", "C", "C", "C", "C", "C", "C", "O", "O", "O", "O", "O", "O", "O", "O", "O", "Si", "Ni", "Ni", "Ni", "Ni", "Si", "Si", "Si", "Si", "Si", "Si", "Si", "Ni", "Ni", "Ni", "Ni", "Si", "Si", "Si", "Si", "Si", "Si", "Si", "Si", "Ni", "Ni", "Ni", "Ni", "Si", "Si", "Si", "Si", "Si", "Si", "Si", "Si", "Ni", "Ni", "Ni", "Ni", "Si", "Si", "Si", "Si", "Si", "Si", "Si", "Si"], "cartesian_positions_angstrom": [[2.6, 6.463, -12.666], [2.648, 2.615, -12.612], [6.339, 6.367, -12.606], [6.366, 2.576, -12.575], [6.295, 4.508, -11.298], [2.613, 0.744, -11.225], [0.793, 6.335, -11.231], [0.832, 2.701, -11.214], [4.388, 6.415, -11.192], [6.417, 0.585, -11.18], [4.259, 2.912, -10.969], [4.481, 0.82, -10.047], [6.373, 2.516, -10.05], [0.778, 0.72, -10.014], [0.478, 4.504, -9.99], [3.875, 4.8, -9.531], [2.608, 5.005, -8.43], [5.06, 5.003, -8.362], [0.039, 5.093, -8.262], [6.319, 2.575, -7.944], [1.23, 7.515, -7.943], [3.812, 7.53, -7.93], [3.785, 2.535, -7.898], [1.281, 2.576, -7.908], [6.296, 7.495, -7.889], [2.537, -0.002, -7.114], [0.029, 2.532, -7.1], [2.96, 5.027, -7.079], [7.535, 7.54, -7.084], [5.004, 2.524, -7.079], [5.052, 7.533, -7.071], [2.523, 2.527, -7.071], [4.624, 5.023, -7.061], [0.007, 5.045, -7.055], [2.562, 6.297, -6.253], [-0.002, 3.778, -6.241], [2.521, 1.254, -6.238], [-0.002, 1.26, -6.241], [5.035, 1.256, -6.234], [2.559, 3.776, -6.225], [7.551, 6.296, -6.224], [4.996, 6.285, -6.222], [5.0, 3.772, -6.221], [1.277, 6.284, -5.357], [1.273, 3.792, -5.351], [6.282, 3.788, -5.351], [1.258, 1.258, -5.346], [6.28, 6.279, -5.347], [6.291, 1.263, -5.345], [3.778, 1.257, -5.335], [3.778, 6.321, -5.307], [3.778, 3.748, -5.3], [1.264, 5.037, -4.457], [1.263, 2.522, -4.455], [1.264, 7.551, -4.457], [6.292, 2.522, -4.453], [6.291, -0.004, -4.455], [6.289, 5.034, -4.454], [3.776, 0.004, -4.436], [3.776, 2.511, -4.433], [3.775, 5.034, -4.435], [0.0, 0.0, -3.561], [0.0, 2.518, -3.561], [0.0, 5.036, -3.561], [2.518, 0.0, -3.561], [2.518, 2.518, -3.561], [2.518, 5.036, -3.561], [5.036, 0.0, -3.561], [5.036, 2.518, -3.561], [5.036, 5.036, -3.561], [0.0, 1.259, -2.67], [0.0, 3.777, -2.67], [0.0, 6.294, -2.67], [2.518, 1.259, -2.67], [2.518, 3.777, -2.67], [2.518, 6.294, -2.67], [5.036, 1.259, -2.67], [5.036, 3.777, -2.67], [5.036, 6.294, -2.67], [1.259, 6.294, -1.78], [1.259, 1.259, -1.78], [1.259, 3.777, -1.78], [3.777, 6.294, -1.78], [3.777, 1.259, -1.78], [3.777, 3.777, -1.78], [6.294, 6.294, -1.78], [6.294, 1.259, -1.78], [6.294, 3.777, -1.78], [1.259, 7.553, -0.89], [1.259, 2.518, -0.89], [1.259, 5.036, -0.89], [3.777, 7.553, -0.89], [3.777, 2.518, -0.89], [3.777, 5.036, -0.89], [6.294, 7.553, -0.89], [6.294, 2.518, -0.89], [6.294, 5.036, -0.89], [2.518, 5.036, 0.0], [2.518, 0.0, 0.0], [2.518, 2.518, 0.0], [5.036, 5.036, 0.0], [5.036, 0.0, 0.0], [5.036, 2.518, 0.0], [7.553, 5.036, 0.0], [7.553, 0.0, 0.0], [7.553, 2.518, 0.0], [2.518, 6.294, 0.89], [2.518, 1.259, 0.89], [2.518, 3.777, 0.89], [5.036, 6.294, 0.89], [5.036, 1.259, 0.89], [5.036, 3.777, 0.89], [7.553, 6.294, 0.89], [7.553, 1.259, 0.89], [7.553, 3.777, 0.89], [3.777, 3.777, 1.78], [3.777, 6.294, 1.78], [3.777, 1.259, 1.78], [6.294, 3.777, 1.78], [6.294, 6.294, 1.78], [6.294, 1.259, 1.78], [1.259, 3.777, 1.78], [1.259, 6.294, 1.78], [1.259, 1.259, 1.78], [3.777, 5.036, 2.67], [3.777, 7.553, 2.67], [3.777, 2.518, 2.67], [6.294, 5.036, 2.67], [6.294, 7.553, 2.67], [6.294, 2.518, 2.67], [1.259, 5.036, 2.67], [1.259, 7.553, 2.67], [1.259, 2.518, 2.67], [5.036, 2.518, 3.561], [5.036, 5.036, 3.561], [5.036, 0.0, 3.561], [7.553, 2.518, 3.561], [7.553, 5.036, 3.561], [7.553, 0.0, 3.561], [2.518, 2.518, 3.561], [2.518, 5.036, 3.561], [2.518, 0.0, 3.561], [5.047, 3.775, 4.435], [2.506, 1.26, 4.439], [2.521, 3.772, 4.44], [0.013, 1.264, 4.44], [7.546, 3.774, 4.443], [5.031, 1.261, 4.447], [0.003, 6.297, 4.465], [2.518, 6.295, 4.469], [5.029, 6.295, 4.466], [3.825, 3.747, 5.305], [1.232, 3.771, 5.308], [6.328, 1.263, 5.307], [3.728, 1.264, 5.318], [1.269, 1.268, 5.353], [6.28, 6.316, 5.356], [6.279, 3.763, 5.352], [1.273, 6.289, 5.366], [3.775, 6.295, 5.38], [3.771, 2.505, 6.219], [6.294, 5.052, 6.24], [1.255, 2.552, 6.236], [6.295, 0.054, 6.234], [6.289, 2.479, 6.245], [3.771, 4.974, 6.239], [1.267, 4.994, 6.238], [1.256, 0.006, 6.258], [3.777, 0.052, 6.263], [5.031, 4.981, 7.046], [2.519, 2.901, 7.059], [5.011, 2.101, 7.076], [2.524, 4.589, 7.074], [7.556, 5.028, 7.076], [7.554, 2.542, 7.09], [-0.006, 7.546, 7.097], [2.516, 0.027, 7.1], [5.043, 0.421, 7.113], [0.006, 6.261, 7.909], [7.536, 3.792, 7.916], [0.04, 1.272, 7.944], [5.07, 4.82, 8.265], [2.471, 0.007, 8.306], [5.118, 7.481, 8.348], [2.563, 2.548, 8.395], [5.004, 2.527, 8.407], [2.619, 4.894, 8.426], [3.772, 3.63, 9.06], [4.733, 1.034, 9.83], [0.937, 1.301, 9.926], [0.926, 5.061, 10.017], [4.502, 3.326, 11.146], [6.393, 4.974, 11.117], [0.864, 6.981, 11.177], [6.478, 1.357, 11.186], [2.893, 1.385, 11.213], [4.644, 6.838, 11.198], [0.839, 3.151, 11.222], [2.861, 4.958, 11.272], [2.755, 6.944, 12.581], [6.532, 6.954, 12.568], [6.527, 3.169, 12.602], [2.627, 3.152, 12.706], [6.504, 1.282, 13.878], [6.512, 5.063, 13.866], [2.723, 1.262, 13.907], [2.712, 5.062, 13.917], [0.852, 6.943, 13.874], [0.794, 3.168, 13.94], [4.64, 6.953, 13.873], [4.605, 3.173, 13.796], [4.626, 5.064, 15.234], [4.624, 1.277, 15.234], [0.823, 5.067, 15.276], [0.827, 1.264, 15.268], [4.624, 6.947, 16.58], [4.624, 3.169, 16.551], [0.826, 6.946, 16.606], [0.834, 3.164, 16.618], [6.494, 5.06, 16.599], [6.494, 1.278, 16.593], [2.736, 5.054, 16.575], [2.736, 1.28, 16.576], [2.743, 3.163, 17.905], [2.738, 6.944, 17.901], [6.493, 3.162, 17.936], [6.486, 6.953, 17.953], [2.714, 5.049, 19.254], [2.74, 1.283, 19.279], [6.503, 5.05, 19.294], [6.52, 1.29, 19.322], [4.617, 3.134, 19.277], [4.598, 6.944, 19.298], [0.852, 3.182, 19.344], [0.854, 6.984, 19.256]]}, "structure_relaxed_in_r2scan": {"lattice_angstrom": [[7.553, 0.0, 0.0], [0.0, 7.553, 0.0], [-2.027, -1.412, 33.581]], "species": ["Ni", "Ni", "Ni", "Ni", "Si", "Si", "Si", "Si", "Si", "Si", "Si", "Ni", "Ni", "Ni", "Ni", "Si", "O", "O", "O", "O", "O", "O", "O", "O", "O", "C", "C", "C", "C", "C", "C", "C", "C", "C", "C", "C", "C", "C", "C", "C", "C", "C", "C", "C", "C", "C", "C", "C", "C", "C", "C", "C", "C", "C", "C", "C", "C", "C", "C", "C", "C", "C", "C", "C", "C", "C", "C", "C", "C", "C", "C", "C", "C", "C", "C", "C", "C", "C", "C", "C", "C", "C", "C", "C", "C", "C", "C", "C", "C", "C", "C", "C", "C", "C", "C", "C", "C", "C", "C", "C", "C", "C", "C", "C", "C", "C", "C", "C", "C", "C", "C", "C", "C", "C", "C", "C", "C", "C", "C", "C", "C", "C", "C", "C", "C", "C", "C", "C", "C", "C", "C", "C", "C", "C", "C", "C", "C", "C", "C", "C", "C", "C", "C", "C", "C", "C", "C", "C", "C", "C", "C", "C", "C", "C", "C", "C", "C", "C", "C", "C", "C", "C", "C", "C", "C", "C", "C", "C", "C", "C", "C", "C", "C", "C", "C", "C", "C", "C", "O", "O", "O", "O", "O", "O", "O", "O", "O", "Si", "Ni", "Ni", "Ni", "Ni", "Si", "Si", "Si", "Si", "Si", "Si", "Si", "Ni", "Ni", "Ni", "Ni", "Si", "Si", "Si", "Si", "Si", "Si", "Si", "Si", "Ni", "Ni", "Ni", "Ni", "Si", "Si", "Si", "Si", "Si", "Si", "Si", "Si", "Ni", "Ni", "Ni", "Ni", "Si", "Si", "Si", "Si", "Si", "Si", "Si", "Si"], "cartesian_positions_angstrom": [[2.433, 6.522, -12.83], [2.513, 2.753, -12.794], [6.113, 6.432, -12.834], [6.231, 2.676, -12.824], [6.074, 4.594, -11.516], [2.453, 0.841, -11.411], [0.574, 6.431, -11.41], [0.684, 2.892, -11.422], [4.198, 6.495, -11.32], [6.167, 0.655, -11.428], [3.971, 3.004, -11.029], [4.331, 0.925, -10.248], [6.179, 2.632, -10.32], [0.515, 0.896, -10.344], [0.229, 4.635, -10.13], [3.808, 4.886, -9.614], [2.59, 5.036, -8.418], [5.01, 5.016, -8.402], [0.059, 5.054, -8.308], [6.281, 2.579, -7.938], [1.252, 7.506, -7.93], [3.789, 7.527, -7.947], [3.772, 2.542, -7.911], [1.263, 2.563, -7.909], [6.293, 7.498, -7.91], [2.52, -0.012, -7.109], [0.016, 2.532, -7.104], [2.954, 5.036, -7.101], [7.549, 7.54, -7.098], [5.011, 2.53, -7.092], [5.038, 7.536, -7.097], [2.523, 2.531, -7.086], [4.618, 5.03, -7.098], [0.018, 5.039, -7.1], [2.556, 6.29, -6.245], [-0.0, 3.785, -6.253], [2.52, 1.256, -6.243], [-0.004, 1.26, -6.249], [5.037, 1.256, -6.246], [2.559, 3.783, -6.235], [7.549, 6.289, -6.247], [4.999, 6.288, -6.238], [4.994, 3.78, -6.234], [1.27, 6.283, -5.36], [1.274, 3.794, -5.358], [6.279, 3.791, -5.358], [1.257, 1.254, -5.349], [6.281, 6.283, -5.356], [6.292, 1.258, -5.347], [3.779, 1.26, -5.342], [3.777, 6.32, -5.314], [3.778, 3.746, -5.305], [1.264, 5.038, -4.46], [1.263, 2.521, -4.462], [1.263, 7.548, -4.458], [6.292, 2.523, -4.461], [6.291, -0.004, -4.456], [6.29, 5.037, -4.46], [3.777, 0.006, -4.442], [3.776, 2.509, -4.434], [3.776, 5.034, -4.44], [0.0, 0.0, -3.561], [0.0, 2.518, -3.561], [0.0, 5.036, -3.561], [2.518, 0.0, -3.561], [2.518, 2.518, -3.561], [2.518, 5.036, -3.561], [5.036, 0.0, -3.561], [5.036, 2.518, -3.561], [5.036, 5.036, -3.561], [0.0, 1.259, -2.67], [0.0, 3.777, -2.67], [0.0, 6.294, -2.67], [2.518, 1.259, -2.67], [2.518, 3.777, -2.67], [2.518, 6.294, -2.67], [5.036, 1.259, -2.67], [5.036, 3.777, -2.67], [5.036, 6.294, -2.67], [1.259, 6.294, -1.78], [1.259, 1.259, -1.78], [1.259, 3.777, -1.78], [3.777, 6.294, -1.78], [3.777, 1.259, -1.78], [3.777, 3.777, -1.78], [6.294, 6.294, -1.78], [6.294, 1.259, -1.78], [6.294, 3.777, -1.78], [1.259, 7.553, -0.89], [1.259, 2.518, -0.89], [1.259, 5.036, -0.89], [3.777, 7.553, -0.89], [3.777, 2.518, -0.89], [3.777, 5.036, -0.89], [6.294, 7.553, -0.89], [6.294, 2.518, -0.89], [6.294, 5.036, -0.89], [2.518, 5.036, 0.0], [2.518, 0.0, 0.0], [2.518, 2.518, 0.0], [5.036, 5.036, 0.0], [5.036, 0.0, 0.0], [5.036, 2.518, 0.0], [7.553, 5.036, 0.0], [7.553, 0.0, 0.0], [7.553, 2.518, 0.0], [2.518, 6.294, 0.89], [2.518, 1.259, 0.89], [2.518, 3.777, 0.89], [5.036, 6.294, 0.89], [5.036, 1.259, 0.89], [5.036, 3.777, 0.89], [7.553, 6.294, 0.89], [7.553, 1.259, 0.89], [7.553, 3.777, 0.89], [3.777, 3.777, 1.78], [3.777, 6.294, 1.78], [3.777, 1.259, 1.78], [6.294, 3.777, 1.78], [6.294, 6.294, 1.78], [6.294, 1.259, 1.78], [1.259, 3.777, 1.78], [1.259, 6.294, 1.78], [1.259, 1.259, 1.78], [3.777, 5.036, 2.67], [3.777, 7.553, 2.67], [3.777, 2.518, 2.67], [6.294, 5.036, 2.67], [6.294, 7.553, 2.67], [6.294, 2.518, 2.67], [1.259, 5.036, 2.67], [1.259, 7.553, 2.67], [1.259, 2.518, 2.67], [5.036, 2.518, 3.561], [5.036, 5.036, 3.561], [5.036, 0.0, 3.561], [7.553, 2.518, 3.561], [7.553, 5.036, 3.561], [7.553, 0.0, 3.561], [2.518, 2.518, 3.561], [2.518, 5.036, 3.561], [2.518, 0.0, 3.561], [5.053, 3.773, 4.436], [2.507, 1.257, 4.44], [2.522, 3.775, 4.442], [0.006, 1.264, 4.456], [7.545, 3.776, 4.434], [5.033, 1.258, 4.448], [0.006, 6.296, 4.469], [2.525, 6.295, 4.479], [5.036, 6.298, 4.477], [3.828, 3.762, 5.304], [1.227, 3.774, 5.308], [6.314, 1.265, 5.335], [3.736, 1.261, 5.319], [1.266, 1.265, 5.356], [6.292, 6.319, 5.365], [6.295, 3.771, 5.346], [1.277, 6.281, 5.374], [3.781, 6.295, 5.397], [3.77, 2.508, 6.196], [6.313, 5.039, 6.226], [1.245, 2.551, 6.223], [6.289, 0.055, 6.272], [6.276, 2.5, 6.257], [3.799, 4.964, 6.256], [1.272, 4.985, 6.261], [1.256, 0.008, 6.263], [3.779, 0.06, 6.288], [5.081, 5.061, 7.086], [2.506, 2.875, 7.024], [4.983, 2.18, 7.089], [2.554, 4.558, 7.092], [7.564, 5.023, 7.079], [7.545, 2.541, 7.1], [-0.001, 7.555, 7.108], [2.514, -0.033, 7.123], [5.036, 0.448, 7.174], [0.02, 6.273, 7.888], [7.537, 3.784, 7.913], [0.032, 1.28, 7.952], [5.149, 5.2, 8.279], [2.485, -0.191, 8.309], [5.115, 7.633, 8.432], [2.471, 2.423, 8.322], [4.918, 2.695, 8.375], [2.686, 4.781, 8.435], [3.534, 3.446, 9.177], [4.402, 1.005, 9.917], [0.469, 1.35, 10.173], [0.362, 5.097, 10.4], [4.045, 3.271, 11.261], [5.813, 4.915, 11.31], [0.451, 7.052, 11.376], [6.019, 1.385, 11.407], [2.465, 1.4, 11.38], [4.197, 6.886, 11.391], [0.388, 3.164, 11.459], [2.394, 4.928, 11.447], [2.352, 6.966, 12.782], [6.064, 6.981, 12.76], [6.019, 3.167, 12.85], [2.216, 3.146, 12.948], [6.035, 1.281, 14.089], [6.059, 5.082, 14.044], [2.284, 1.257, 14.136], [2.288, 5.08, 14.108], [0.409, 6.94, 14.028], [0.333, 3.164, 14.125], [4.203, 6.957, 14.097], [4.148, 3.168, 14.103], [4.2, 5.087, 15.457], [4.183, 1.259, 15.482], [0.376, 5.076, 15.448], [0.359, 1.245, 15.459], [4.184, 6.942, 16.822], [4.182, 3.179, 16.758], [0.364, 6.936, 16.816], [0.378, 3.168, 16.789], [6.064, 5.076, 16.822], [6.054, 1.261, 16.829], [2.284, 5.072, 16.765], [2.27, 1.273, 16.778], [2.286, 3.172, 18.069], [2.269, 6.95, 18.102], [6.052, 3.167, 18.139], [6.049, 6.944, 18.21], [2.24, 5.052, 19.442], [2.305, 1.295, 19.476], [6.052, 5.034, 19.542], [6.118, 1.304, 19.55], [4.15, 3.141, 19.461], [4.13, 6.936, 19.512], [0.42, 3.203, 19.514], [0.422, 7.003, 19.521]]}}, {"contact_face": "(100)", "contact_strains_percent": [-6.5, -6.5], "area_angstrom2": 25.4, "formula": "C88Ni8O8Si16", "electron_barrier_eV": 4.05, "hole_barrier_eV": 1.25, "interface_energy_J_per_m2": -2.65, "rough_electron_barriers_at_the_semiconductors_upper_and_lower_faces_from_the_field_in_its_middle_eV": [3.51, 4.58], "k_mesh": [6, 6, 1], "largest_force_eV_per_angstrom": 0.326, "relaxation_settled": true, "thickest_mixed_layer_angstrom": 0.0, "contact_atoms": 24, "contact_atoms_over_3.6_angstrom_from_the_semiconductors": 20, "structure_from_the_learned_potential": {"lattice_angstrom": [[5.035, 0.0, 0.0], [0.0, 5.035, 0.0], [-2.362, -1.717, 35.795]], "species": ["Si", "Si", "Si", "Si", "Ni", "Ni", "Si", "Si", "O", "O", "O", "O", "C", "C", "C", "C", "C", "C", "C", "C", "C", "C", "C", "C", "C", "C", "C", "C", "C", "C", "C", "C", "C", "C", "C", "C", "C", "C", "C", "C", "C", "C", "C", "C", "C", "C", "C", "C", "C", "C", "C", "C", "C", "C", "C", "C", "C", "C", "C", "C", "C", "C", "C", "C", "C", "C", "C", "C", "C", "C", "C", "C", "C", "C", "C", "C", "C", "C", "C", "C", "C", "C", "C", "C", "C", "C", "C", "C", "C", "C", "C", "C", "C", "C", "C", "C", "C", "C", "C", "C", "O", "O", "O", "O", "Si", "Si", "Ni", "Ni", "Si", "Si", "Si", "Si", "Ni", "Ni", "Si", "Si", "Si", "Si", "Ni", "Ni"], "cartesian_positions_angstrom": [[3.688, 1.356, -14.329], [1.164, 1.36, -14.462], [3.689, 3.887, -14.184], [1.165, 3.882, -14.335], [2.334, 0.192, -13.004], [0.003, 2.534, -12.968], [3.703, 2.51, -11.171], [1.352, 2.52, -11.175], [1.252, 3.799, -10.136], [3.798, 1.236, -10.132], [3.8, 3.79, -10.137], [1.257, 1.246, -10.13], [0.834, 3.773, -8.834], [4.217, 3.768, -8.834], [0.834, 1.261, -8.83], [4.216, 1.264, -8.832], [3.864, -0.004, -8.031], [1.184, -0.001, -8.022], [1.178, 2.519, -8.008], [3.861, 2.515, -8.006], [2.528, 5.038, -7.201], [2.517, 2.52, -7.188], [0.002, -0.001, -7.048], [0.004, 2.519, -7.034], [2.513, 3.784, -6.271], [2.521, 1.26, -6.271], [0.002, 1.255, -6.187], [0.003, 3.78, -6.186], [3.769, 1.255, -5.338], [3.767, 3.775, -5.341], [1.271, 1.26, -5.339], [1.268, 3.78, -5.334], [3.764, 2.516, -4.449], [3.764, -0.003, -4.448], [1.272, 5.039, -4.447], [1.271, 2.518, -4.447], [2.518, 2.518, -3.561], [2.518, 0.0, -3.561], [0.0, 2.518, -3.561], [0.0, 0.0, -3.561], [2.518, 3.777, -2.67], [2.518, 1.259, -2.67], [0.0, 3.777, -2.67], [0.0, 1.259, -2.67], [3.777, 1.259, -1.78], [3.777, 3.777, -1.78], [1.259, 1.259, -1.78], [1.259, 3.777, -1.78], [3.777, 2.518, -0.89], [3.777, 5.036, -0.89], [1.259, 2.518, -0.89], [1.259, 5.036, -0.89], [0.0, 0.0, 0.0], [0.0, 2.518, 0.0], [2.518, 0.0, 0.0], [2.518, 2.518, 0.0], [0.0, 1.259, 0.89], [0.0, 3.777, 0.89], [2.518, 1.259, 0.89], [2.518, 3.777, 0.89], [1.259, 3.777, 1.78], [1.259, 1.259, 1.78], [3.777, 3.777, 1.78], [3.777, 1.259, 1.78], [1.259, 0.0, 2.67], [1.259, 2.518, 2.67], [3.777, 0.0, 2.67], [3.777, 2.518, 2.67], [2.518, 2.518, 3.561], [2.518, 0.0, 3.561], [5.036, 2.518, 3.561], [5.036, 0.0, 3.561], [-0.002, 3.776, 4.453], [2.519, 1.259, 4.447], [2.513, 3.777, 4.448], [-0.002, 1.259, 4.454], [3.769, 1.261, 5.338], [1.264, 3.781, 5.338], [3.766, 3.772, 5.336], [1.265, 1.256, 5.337], [3.769, -0.003, 6.223], [3.77, 2.517, 6.231], [1.265, 2.519, 6.222], [1.258, 0.0, 6.231], [5.038, 2.516, 7.084], [-0.008, 0.001, 7.102], [2.516, -0.002, 7.129], [2.514, 2.518, 7.145], [0.003, 1.288, 7.968], [5.032, 3.748, 7.966], [2.515, 1.23, 8.041], [2.518, 3.804, 8.045], [1.218, 3.781, 8.9], [1.222, 1.261, 8.907], [3.813, 1.25, 8.897], [3.812, 3.784, 8.905], [0.848, -0.0, 9.742], [3.783, 2.515, 9.738], [1.276, 2.523, 9.748], [4.203, 0.007, 9.748], [2.53, 2.515, 10.559], [5.036, 2.515, 10.584], [1.245, 5.018, 11.062], [3.816, 0.041, 11.069], [0.024, 4.978, 12.178], [4.466, 2.836, 13.105], [0.18, 1.051, 14.152], [2.511, 3.324, 14.244], [3.842, 4.706, 15.439], [1.32, 4.698, 15.594], [3.838, 2.158, 15.626], [1.319, 2.175, 15.735], [-0.003, 3.479, 17.1], [2.626, 0.858, 17.115], [1.315, 2.168, 18.462], [1.316, 4.683, 18.534], [3.836, 4.686, 18.617], [3.837, 2.164, 18.548], [2.527, 3.378, 19.962], [0.113, 0.953, 19.975]]}, "structure_relaxed_in_r2scan": {"lattice_angstrom": [[5.035, 0.0, 0.0], [0.0, 5.035, 0.0], [-2.426, -1.622, 35.84]], "species": ["Si", "Si", "Si", "Si", "Ni", "Ni", "Si", "Si", "O", "O", "O", "O", "C", "C", "C", "C", "C", "C", "C", "C", "C", "C", "C", "C", "C", "C", "C", "C", "C", "C", "C", "C", "C", "C", "C", "C", "C", "C", "C", "C", "C", "C", "C", "C", "C", "C", "C", "C", "C", "C", "C", "C", "C", "C", "C", "C", "C", "C", "C", "C", "C", "C", "C", "C", "C", "C", "C", "C", "C", "C", "C", "C", "C", "C", "C", "C", "C", "C", "C", "C", "C", "C", "C", "C", "C", "C", "C", "C", "C", "C", "C", "C", "C", "C", "C", "C", "C", "C", "C", "C", "O", "O", "O", "O", "Si", "Si", "Ni", "Ni", "Si", "Si", "Si", "Si", "Ni", "Ni", "Si", "Si", "Si", "Si", "Ni", "Ni"], "cartesian_positions_angstrom": [[3.739, 1.314, -14.324], [1.219, 1.32, -14.315], [3.738, 3.838, -14.379], [1.225, 3.835, -14.366], [2.478, 0.03, -12.999], [-0.043, 2.609, -12.974], [3.662, 2.537, -11.168], [1.317, 2.53, -11.183], [1.227, 3.798, -10.138], [3.777, 1.256, -10.138], [3.77, 3.803, -10.123], [1.222, 1.251, -10.147], [0.809, 3.78, -8.834], [4.203, 3.78, -8.827], [0.809, 1.265, -8.838], [4.206, 1.266, -8.835], [3.851, 0.007, -8.022], [1.179, 0.003, -8.029], [1.172, 2.52, -8.014], [3.852, 2.522, -8.004], [2.516, 5.04, -7.212], [2.509, 2.521, -7.203], [-0.002, 0.005, -7.036], [-0.003, 2.521, -7.023], [2.515, 3.782, -6.286], [2.518, 1.261, -6.285], [-0.002, 1.26, -6.176], [-0.002, 3.783, -6.177], [3.761, 1.262, -5.34], [3.76, 3.78, -5.34], [1.273, 1.26, -5.342], [1.271, 3.78, -5.343], [3.764, 2.52, -4.45], [3.765, 0.002, -4.451], [1.27, 5.036, -4.451], [1.271, 2.52, -4.452], [2.518, 2.518, -3.561], [2.518, 0.0, -3.561], [0.0, 2.518, -3.561], [0.0, 0.0, -3.561], [2.518, 3.777, -2.67], [2.518, 1.259, -2.67], [0.0, 3.777, -2.67], [0.0, 1.259, -2.67], [3.777, 1.259, -1.78], [3.777, 3.777, -1.78], [1.259, 1.259, -1.78], [1.259, 3.777, -1.78], [3.777, 2.518, -0.89], [3.777, 5.036, -0.89], [1.259, 2.518, -0.89], [1.259, 5.036, -0.89], [0.0, 0.0, 0.0], [0.0, 2.518, 0.0], [2.518, 0.0, 0.0], [2.518, 2.518, 0.0], [0.0, 1.259, 0.89], [0.0, 3.777, 0.89], [2.518, 1.259, 0.89], [2.518, 3.777, 0.89], [1.259, 3.777, 1.78], [1.259, 1.259, 1.78], [3.777, 3.777, 1.78], [3.777, 1.259, 1.78], [1.259, 0.0, 2.67], [1.259, 2.518, 2.67], [3.777, 0.0, 2.67], [3.777, 2.518, 2.67], [2.518, 2.518, 3.561], [2.518, 0.0, 3.561], [5.036, 2.518, 3.561], [5.036, 0.0, 3.561], [-0.0, 3.776, 4.454], [2.518, 1.256, 4.448], [2.52, 3.778, 4.448], [0.001, 1.258, 4.454], [3.77, 1.258, 5.34], [1.267, 3.773, 5.34], [3.771, 3.774, 5.342], [1.266, 1.258, 5.342], [3.773, -0.001, 6.225], [3.767, 2.514, 6.225], [1.268, 2.516, 6.225], [1.261, -0.004, 6.228], [5.035, 2.514, 7.079], [-0.002, -0.003, 7.106], [2.518, -0.005, 7.133], [2.516, 2.514, 7.146], [0.001, 1.286, 7.964], [5.034, 3.742, 7.965], [2.516, 1.228, 8.041], [2.515, 3.797, 8.044], [1.219, 3.772, 8.905], [1.223, 1.247, 8.904], [3.811, 1.249, 8.895], [3.809, 3.78, 8.902], [0.826, -0.009, 9.744], [3.772, 2.512, 9.737], [1.262, 2.508, 9.748], [4.199, 0.003, 9.743], [2.517, 2.511, 10.553], [5.022, 2.509, 10.578], [1.219, 5.014, 11.062], [3.801, 0.022, 11.054], [-0.007, 4.93, 12.198], [4.482, 2.786, 13.165], [0.122, 0.97, 14.175], [2.628, 3.458, 14.312], [3.854, 4.764, 15.632], [1.332, 4.736, 15.645], [3.847, 2.2, 15.669], [1.317, 2.226, 15.639], [0.052, 3.463, 17.127], [2.559, 0.979, 17.137], [1.313, 2.217, 18.594], [1.316, 4.729, 18.561], [3.825, 4.734, 18.541], [3.827, 2.214, 18.588], [2.584, 3.495, 20.006], [0.045, 0.927, 19.989]]}}], "notes_on_the_results": {"notes": ["the relaxation of cell 2 stopped before it had settled, so those values aren't a fully relaxed interface's", "the search could add or remove atoms at the chemical potentials given, as if from a reservoir, and the interface energy includes what that gained; had the two crystals been their only source, with pure elements left over, the same cells would give −1.73 J/m², or less if those elements reacted in turn"]}, "run_times": ["structure search with the learned potential PET-MAD, 4 runs (120 to 235 atoms): 1,375 to 2,446 s each on 16 vCPUs (AMD EPYC, Intel Xeon).", "r²SCAN relaxation in our DFT code, 3 runs (120 to 235 atoms): 244 to 1,135 s each on 16 vCPUs (Intel Xeon).", "r²SCAN single point in our DFT code, 3 runs (120 to 235 atoms): 234 to 993 s each on 16 vCPUs (AMD EPYC)."]}